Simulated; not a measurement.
{"formula": "C14H12MnN6O6", "space_group": "P2_1/c", "property": "magnetic ordering temperature, exchange couplings and magnons", "method": {"name": "r²SCAN+rVV10 fit to collinear orders' energies, with a classical Monte Carlo", "program": "The DFT code and UppASD 6.0.2", "known_error": "On insulators in our tests, it came within a quarter of the measured ordering temperature for 8 of 17, and was mostly too high."}, "notes": ["These values belong to the calculated collinear order, which may well not be the real one, and another order would have others.", "The couplings are from the energies of collinear orders, with the relaxed crystal held. 11 runs were made, in cells of up to 156 atoms. The k-meshes have 8 to 16 points.", "The model leaves out anisotropy, which can hold a collinear order against a small gain.", "The Curie–Weiss temperature is much rougher than an ordering temperature, and can have the wrong sign where couplings compete.", "A coupling's neighbours are the number of such pairs that an atom of its first site has, on average.", "With the same couplings, quantum spins S would have mean-field and Curie–Weiss temperatures (S + 1)/S times as large as these classical ones.", "For Cr, Mn, Fe and Ni, r²SCAN's couplings are about 1.2 to 2.2 times too strong (judging by Alaei et al., arXiv:2504.15764). Classical spins order too low, which partly hides that in the temperature.", "The remaining notes are on the crystal's structure and ground state.", "Without a U, the gap in r²SCAN+rVV10 of a compound with moments on an open d shell can be several times too narrow.", "r²SCAN+rVV10 can choose the wrong magnetic order, or give one to a crystal that really has none."], "caution": "Some of these results are doubtful; see the notes after them.", "structure": {"cell": {"a": 13.006, "b": 5.242, "c": 10.594, "beta": 100.05}, "sites": [["Mn", "2a", 0, 0, 0], ["C", "4e", 0.1913, 0.2406, 0.9437], ["C", "4e", 0.1992, 0.7003, 0.1592], ["C", "4e", 0.231, 0.0424, 0.036], ["C", "4e", 0.3057, 0.6602, 0.2021], ["C", "4e", 0.3385, 0.0201, 0.0777], ["C", "4e", 0.3764, 0.6771, 0.6614], ["C", "4e", 0.4073, 0.2096, 0.0365], ["O", "4e", -0.0048, 0.2269, 0.6554], ["O", "4e", 0.0904, 0.2598, 0.9045], ["O", "4e", 0.498, 0.7258, 0.4185], ["N", "4e", 0.1621, 0.6147, 0.5781], ["N", "4e", 0.255, 0.1026, 0.3998], ["N", "4e", 0.3593, 0.1257, 0.4463], ["H", "4e", 0.0343, 0.2236, 0.7434], ["H", "4e", 0.0419, 0.5636, 0.8629], ["H", "4e", 0.1416, 0.5787, 0.1917], ["H", "4e", 0.3315, 0.5059, 0.268], ["H", "4e", 0.4049, -0.0209, 0.4224], ["H", "4e", 0.4596, 0.6976, 0.6939]], "relaxed_in": "r²SCAN+rVV10", "starting_structure": "a measured one from the Crystallography Open Database"}, "values": {"curie_temperature_K": null, "mean_field_temperature_K": null, "curie_weiss_temperature_K": -0.85, "model_keeps_the_order": false, "magnon_bandwidth_meV": null, "mean_spins_with_what_they_induce_μB": {"Mn": 5.0}, "chief_couplings": [{"pair": "Mn–Mn", "distance_Å": 5.24, "neighbours": 2, "J_meV": -0.17}, {"pair": "Mn–Mn", "distance_Å": 5.91, "neighbours": 4, "J_meV": 0.03}, {"pair": "Mn–Mn", "distance_Å": 13.01, "neighbours": 2, "J_meV": 0.0}]}, "ground_state": {"method": "r²SCAN+rVV10", "program": "dft", "energy_above_hull_meV_per_atom": 207, "magnetic_order": "ferromagnetic", "kind_of_order_is_decided_in_this_method": false}, "notes_on_the_results": {"notes": ["They are fitted to E = −Σ J e·e over pairs of unit vectors, so a positive J favours parallel spins. There are 3 couplings, out to 13.0 Å, which take in those of longer bonds. The fit misses the energies by 0.00 meV per spin, where those energies span 0.41 meV per spin. One of the orders lies 0.28 meV per spin below the calculated order.", "All of one atom's couplings add up to: Mn −0.22 meV.", "Cooled in UppASD, the model ends in a spiral or canted state, 0.29 meV per spin below this order. In that state the Mn–Mn pairs at 5.24 Å that are parallel in this order have a mean cosine of −0.98, and the Mn–Mn pairs at 5.91 Å that are parallel in this order have a mean cosine of +0.09.", "In a classical Monte Carlo (UppASD) the cooled state orders at 0.23 K, against 1.3 K in mean field. Since that state isn't the collinear order that was calculated, neither of its temperatures is given as a value. In two directions or three the order has next to no stiffness against a slow twist, since its couplings are weak there, or cancel. The Monte Carlo's figure then rests on what little holds the order together, and on the shape of the sample that was simulated, so it isn't given as a value. Whether and where the real crystal orders would also depend on quantum fluctuations and on the anisotropy, which is left out.", "The remaining notes are on the crystal's structure and ground state.", "The magnetic order is undecided, since the lowest states are too close to rank with confidence."]}, "run_times": {"this_property": ["r²SCAN+rVV10 single point, 11 runs (spin-polarised): from 22 s (78 atoms, 16 k-points) to 69 s (156 atoms, 8 k-points) on 16 vCPUs (Intel Xeon), summing to 8.8 min.", "UppASD, classical Heisenberg Monte Carlo temperature scan with the model's ground state (2 spins and 8 couplings per cell, supercells of some thousands of spins): 30 s on 16 vCPUs (AMD EPYC).", "Together these used 2.5 vCPU-hours."]}}